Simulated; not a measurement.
{"formula": "In4AsP3", "space_group": "P-43m", "property": "a dopant's or impurity's charge states, levels and formation energy", "of": {"defect": "interstitial Fe"}, "series": ["Guests between the atoms in In4AsP3 (P-43m)", "Fe between the atoms in different crystals"], "results": {"r²SCAN+rVV10": {"method": {"name": "r²SCAN+rVV10 supercell at one k-point, searched from several starting structures in PBEsol, corrected for its size, and set against HSE06's band edges, with the energies of the states that are stable or nearly so from a larger supercell of 96 atoms at four k-points", "program": "VASP 6.6.1 for the supercells and the alignment of the band edges, and our DFT code for the host's permittivities, gap in HSE06 and competing phases, with our own scripts for the search, the relaxations and the size correction", "known_error": "As it's run here, against 10 measured levels of interstitials (all in Si or Ge), this method was 0.08 eV off on average, or 7% of the gap (18% at worst), where guessing mid-gap is 27% off. Any that it didn't find in the gap (2) count as at its edge. That passed our mark. The tests of the method as it's run here weren't blind: the calculation, and our rules for which values count, were refined after results on those cases had been seen, though nothing was fitted to them. Formation energies were checked only for 8 interstitial 3d metals in Si, and were 0.43 eV (16%) from measured ones on average, and mostly too low.", "formation_energies": "They are VASP's, all lowered by 0.02 eV, which is our DFT code's difference from it on single points at a charge of +1, each with its own elements. That is because VASP's PAW files here are lighter."}, "values": {"host_band_gap_in_HSE06_eV": 1.15, "stable_charges": [2, 1, 0], "further_charges_may_be_stable": true, "transition_levels": [{"charges": "+2/+1", "above_valence_band_eV": 0.51, "below_conduction_band_eV": 0.64}, {"charges": "+1/0", "above_valence_band_eV": null, "below_conduction_band_eV": null}], "formation_energy_with_fermi_level_at_valence_band_top_eV": {"+3": 1.0, "+2": 0.97, "+1": 1.48, "0": null}, "formation_energy_with_fermi_level_in_mid_gap_eV": 2.05, "growth_for_these_energies": {"favours_the_defect": "most", "chemical_potentials_from_elements_at_0_K_eV": {"Fe": -0.25}, "in_equilibrium_with": ["elemental In", "solid InP from the Materials Project", "solid FeP from the Materials Project"]}, "unpaired_electrons": {"+2": 4, "+1": 3}, "capture_of_a_carrier": {"check_of_the_relaxation_energy": {"method": "r²SCAN+rVV10 in VASP, on its own structures, corrected for each cell's size", "in_the_first_supercell_at_one_k_point_eV": 0.24, "in_96_atoms_with_four_k_points_eV": 0.15, "note": "If the defect's level is nearly degenerate, those four can hide a real Jahn–Teller distortion, and that cell's value may itself be too low."}, "doubt": "In r²SCAN+rVV10 a larger supercell with four k-points makes the relaxation energy 38% lower. If the defect's level is nearly degenerate, those four can hide a real Jahn–Teller distortion, and that cell's value may itself be too low. Neither cell's value is known to be right. This capture's own is the first cell's, so it and the distance, Huang–Rhys factor, barrier and emission that go with it can't be trusted. The zero-phonon line doesn't depend on it.", "charge_before": 2, "captures": "electron", "zero_phonon_line_eV": 0.64, "relaxation_energy_eV": 0.24, "mean_phonon_energy_meV": 15, "huang_rhys_factor": null, "classical_barrier_to_nonradiative_capture_eV": null, "emission_peak_if_radiative_eV": null, "emission_width_at_300_K_eV": null}}, "bader_charges": {"method": "Bader's partition of r²SCAN+rVV10's density in our DFT code, on VASP's structures and spins, in units of e. They are usually much smaller than formal charges.", "by_the_cell's_charge": {"+2": {"guest": 0.79, "nearest_neighbours": [{"element": "As", "count": 1, "mean_charge": -0.91, "in_the_perfect_crystal": -0.85}, {"element": "P", "count": 3, "mean_charge": -1.03, "in_the_perfect_crystal": -0.96}]}, "+1": {"guest": 0.57, "nearest_neighbours": [{"element": "In", "count": 2, "mean_charge": 0.92, "in_the_perfect_crystal": 0.93}, {"element": "As", "count": 1, "mean_charge": -0.91, "in_the_perfect_crystal": -0.85}, {"element": "P", "count": 3, "mean_charge": -1.03, "in_the_perfect_crystal": -0.96}]}}}, "second_code": {"method": "Our DFT code repeated the stable states in r²SCAN+rVV10 as single points on VASP's structures and spins, with its own PAW files and its own energies of the elements. It then searched each for a lower electronic state, with the spin free and the atoms held. The structures, the band edges, any change in a larger supercell and any hydrogen-like estimate are taken from the first calculation, so those aren't checked.", "levels_above_valence_band": {"(+2/+1)": {"VASP_eV": 0.51, "dft_eV": 0.53, "difference_as_percent_of_the_gap": 1.5}}, "formation_energy_from_the_elements_in_mid_gap": {"VASP_eV": 1.82, "dft_eV": 1.8, "difference_as_percent": -0.9}, "search_by_charge": {"+2": "It found no state more than 0.05 eV lower.", "+1": "It found no state more than 0.05 eV lower."}}}, "HSE06": {"method": {"name": "HSE06 supercell at one k-point, with the atoms relaxed from where r²SCAN+rVV10 left them after a search in PBEsol, and corrected for its size, with r²SCAN+rVV10's changes of energy in a larger supercell of 96 atoms at four k-points", "program": "Our DFT code, after the semilocal runs in VASP 6.6.1, with our own scripts for the search, the relaxations and the size correction", "known_error": "As it's run here, against 9 measured levels of interstitials (all in Si or Ge), this method was 0.13 eV off on average, or 12% of the gap (28% at worst), where guessing mid-gap is 26% off. Any that it didn't find in the gap (2) count as at its edge. That missed our pass mark, since it lacked over a fifth of the levels. It gave no value for 1 more. The tests of the method as it's run here weren't blind: the calculation, and our rules for which values count, were refined after results on those cases had been seen, though nothing was fitted to them."}, "values": {"host_band_gap_eV": 1.15, "stable_charges": [2, 1, 0], "further_charges_may_be_stable": true, "transition_levels": [{"charges": "+2/+1", "above_valence_band_eV": 0.64, "below_conduction_band_eV": 0.5}, {"charges": "+1/0", "above_valence_band_eV": null, "below_conduction_band_eV": null}], "capture_of_a_carrier": {"check_of_the_relaxation_energy": {"method": "r²SCAN+rVV10 in VASP, on its own structures, corrected for each cell's size", "in_the_first_supercell_at_one_k_point_eV": 0.15, "in_96_atoms_with_four_k_points_eV": 0.17}, "charge_before": 1, "captures": "hole", "zero_phonon_line_eV": 0.64, "relaxation_energy_eV": 0.2, "mean_phonon_energy_meV": 24, "huang_rhys_factor": 8.0, "classical_barrier_to_nonradiative_capture_eV": 0.25, "emission_peak_if_radiative_eV": 0.45, "emission_width_at_300_K_eV": 0.25}}}, "DD-RSH-CAM": {"method": {"name": "DD-RSH-CAM supercell at one k-point, with the atoms relaxed from where r²SCAN+rVV10 left them after a search in PBEsol, and corrected for its size, with r²SCAN+rVV10's changes of energy in a larger supercell of 96 atoms at four k-points", "program": "Our DFT code, after the semilocal runs in VASP 6.6.1, with our own scripts for the search, the relaxations and the size correction", "known_error": "As it's run here, against 9 measured levels of interstitials (all in Si or Ge), this method was 0.23 eV off on average, or 20% of the gap (54% at worst), and mostly too high, where guessing mid-gap is 26% off. Any that it didn't find in the gap (2) count as at its edge. That missed our pass mark, since it lacked over a fifth of the levels. It gave no value for 1 more. The tests of the method as it's run here weren't blind: the calculation, and our rules for which values count, were refined after results on those cases had been seen, though nothing was fitted to them."}, "values": {"host_band_gap_eV": 1.18, "stable_charges": null, "transition_levels": [{"charges": "+2/+1", "above_valence_band_eV": null, "below_conduction_band_eV": null}, {"charges": "+1/0", "above_valence_band_eV": null, "below_conduction_band_eV": null}]}}}, "agreement": "The functionals r²SCAN+rVV10 and HSE06 agree that this defect can turn positive (a donor level), and that it is stable at a charge of +2, +1 and 0. A level counts here however deep it is, and needn't dope the crystal. Further charges may be stable in each. The defect has no settled list of charges in DD-RSH-CAM. The one level that can be compared is (+2/+1): r²SCAN+rVV10 and HSE06 put it 44% and 56% of the way up their gaps, and differ by 12% of the gap. Levels that aren't settled in r²SCAN+rVV10, HSE06 and DD-RSH-CAM are left out of this comparison, and may differ more. These results aren't independent: the hybrids start from r²SCAN+rVV10's structures and spins, or from each other's, and try no other charge, and r²SCAN+rVV10 takes HSE06's band edges.", "formation_energy_from_the_elements_in_mid_gap": {"about": "The guest comes from its element at 0 K, and any atom that it replaces returns to its own, so no compound limits their chemical potentials. The Fermi level is in the middle of HSE06's gap, and each method has its own lowest charge there. The elements have r²SCAN's structures and magnetic orders in each method, but for weak moments and moves worth under 0.05 eV, and any change that r²SCAN found in a larger supercell is added in each. Unless it's noted otherwise, the r²SCAN and rev-vdW-DF2 values are VASP's, shifted by our DFT code's difference from it on single points in r²SCAN. The HSE06 value comes from the same code and supercells as its levels, with no dispersion forces. The rev-vdW-DF2 value comes from single points in VASP on r²SCAN's structures and spins, at each charge within 0.5 eV of the lowest in r²SCAN. HSE06's and rev-vdW-DF2's formation energies haven't been checked against measurements. The charge in mid-gap is +1 in r²SCAN+rVV10, +2 in HSE06, +1 in rev-vdW-DF2. HSE06's value rests on elemental Fe, and a hybrid is poorly suited to a magnetic metal.", "r²SCAN+rVV10": {"program": "VASP, shifted towards our DFT code", "charge": 1, "energy_eV": 1.8}, "HSE06": {"program": "our DFT code", "charge": 2, "energy_eV": 1.16, "by_charge_with_fermi_level_at_valence_band_top_eV": {"+2": 0.01, "+1": 0.66}}, "rev-vdW-DF2": {"program": "VASP, shifted towards our DFT code", "charge": 1, "energy_eV": 2.05}, "agreement": {"on_the_sign": "they agree", "spread_eV": 0.89, "spread_as_percent_of_the_mean_size": 53}}, "explaining_quantities": {"about": "These are for the first supercell, and the charges that came out stable, except those whose energy is only an estimate. Each functional relaxes from the last one's structure, and stops once it's predicted to gain under 8 meV more (16 in r²SCAN, after its first step), so distances may be a few hundredths of an Å off its own minimum, or still the last one's. One k-point can split bonds that should be equal, by as much as 6% for a soft centre in a narrow gap, and so a splitting of that size doesn't show a real distortion. A guest's move off its site may be false too. Orbitals are Kohn–Sham ones at the supercell's one k-point, which misses the band edges, and count from that functional's own valence-band top with no correction for the cell's charge, so they aren't transition levels. The nearest atoms needn't all be bonded.", "host_band_edges_on_r²SCAN+rVV10's_structure_with_the_mean_potentials_aligned": {"r²SCAN+rVV10": {"valence_band_top_eV": 0.0, "conduction_band_bottom_eV": 0.81}, "HSE06": {"valence_band_top_eV": -0.21, "conduction_band_bottom_eV": 0.93}}, "host_static_permittivity_in_r²SCAN_principal_values": [13.2, 13.2, 13.2], "r²SCAN+rVV10": {"moments_and_shares": "within VASP's atomic spheres", "by_charge": {"+2": {"nearest_atoms_Å": {"P": [2.42, 2.42, 2.48], "As": [2.64], "In": [3.02, 3.02, 3.02]}, "largest_move_of_a_host_atom_Å": 0.18, "the_cell's_moment_μB": 4, "moment_on_the_guest_μB": 3.23, "highest_filled_orbital": {"eV": 0.04, "percent_on_the_guest": 70}, "lowest_empty_orbital": {"eV": 0.6, "percent_on_the_guest": 74}}, "+1": {"nearest_atoms_Å": {"P": [2.44, 2.46, 2.46], "As": [2.7], "In": [2.91, 2.93, 2.99]}, "largest_move_of_a_host_atom_Å": 0.13, "the_cell's_moment_μB": 3, "moment_on_the_guest_μB": 2.81, "highest_filled_orbital": {"eV": 0.59, "percent_on_the_guest": 76}, "lowest_empty_orbital": {"eV": 1.72, "percent_on_the_guest": 66}}}}, "HSE06": {"moments_and_shares": "Hirshfeld's and Voronoi's, in our DFT code", "by_charge": {"+2": {"nearest_atoms_Å": {"P": [2.44, 2.44, 2.51], "As": [2.66], "In": [3.02, 3.03, 3.04]}, "largest_move_of_a_host_atom_Å": 0.19, "the_cell's_moment_μB": 4, "moment_on_the_guest_μB": 3.41, "highest_filled_orbital": {"eV": -0.62, "percent_on_the_guest": 16}, "lowest_empty_orbital": {"eV": 1.57, "percent_on_the_guest": 53}}, "+1": {"nearest_atoms_Å": {"P": [2.46, 2.48, 2.5], "As": [2.72], "In": [2.9, 2.93, 2.98]}, "largest_move_of_a_host_atom_Å": 0.13, "the_cell's_moment_μB": 3, "moment_on_the_guest_μB": 2.83, "highest_filled_orbital": {"eV": 0.31, "percent_on_the_guest": 55}, "lowest_empty_orbital": {"eV": 2.28, "percent_on_the_guest": 11}}}}, "DD-RSH-CAM": {"moments_and_shares": "Hirshfeld's and Voronoi's, in our DFT code", "by_charge": {"+2": {"is_settled": false, "nearest_atoms_Å": {"P": [2.47, 2.47, 2.53], "As": [2.67], "In": [3.03, 3.05, 3.05]}, "largest_move_of_a_host_atom_Å": 0.19, "the_cell's_moment_μB": 4, "moment_on_the_guest_μB": 3.65, "highest_filled_orbital": {"eV": -0.69, "percent_on_the_guest": 2}, "lowest_empty_orbital": {"eV": 2.15, "percent_on_the_guest": 13}}}}}, "structure": {"host": {"relaxed_in": "r²SCAN+rVV10", "relaxed_by": "our DFT code", "cell": {"a": 5.934}, "sites": [["In", "4e", 0.2539, 0.2539, 0.2539], ["As", "1a", 0, 0, 0], ["P", "3c", 0, 0.5, 0.5]], "starting_structure": "an ordered model of a disordered alloy, made by putting other elements into a structure from the Materials Project or the Crystallography Open Database and relaxing it with the learned potential PET-OMat"}, "defect_in_r²SCAN+rVV10": {"supercell_vectors_Å": [[-5.934, -5.934, 5.934], [-5.934, 5.934, 5.934], [-5.934, 0.0, -11.868]], "the_16_nearest_atoms_from_the_guest_by_charge_Å": {"+2": [["P", -1.34, -1.47, 1.37], ["P", -1.34, 1.38, -1.48], ["P", 1.54, 1.38, 1.37], ["As", 1.57, -1.49, -1.5], ["In", -3.02, -0.01, -0.01], ["In", 0.08, 3.02, -0.02], ["In", 0.07, 0.0, 3.02], ["In", 0.1, -0.03, -3.15], ["In", 0.09, -3.15, -0.05], ["In", 3.23, -0.01, -0.03], ["P", -4.4, 1.48, 1.48], ["P", -1.4, 4.44, 1.46], ["P", -1.4, 1.47, 4.45], ["As", -4.38, -1.55, -1.56], ["As", 1.6, -1.55, 4.41], ["P", -1.4, -1.54, -4.51]], "+1": [["P", -1.29, 1.37, -1.55], ["P", 1.57, 1.37, 1.32], ["P", -1.33, -1.57, 1.36], ["As", 1.59, -1.53, -1.55], ["In", -2.91, -0.06, -0.05], ["In", 0.08, -0.06, 2.93], ["In", 0.1, 2.99, -0.08], ["In", 0.1, -3.16, -0.07], ["In", 0.12, -0.05, -3.18], ["In", 3.21, -0.05, -0.08], ["P", -4.35, 1.42, 1.4], ["P", -1.37, 1.42, 4.38], ["P", -1.38, 4.4, 1.41], ["As", -4.34, -1.58, -1.59], ["As", 1.62, -1.58, 4.36], ["In", -2.82, 2.86, 2.85]]}}}, "notes": {"on all the methods": ["Charges from +4 to −4 were calculated, in a supercell of 48 atoms whose images lie 10.3 Å apart. There, at one mean-value k-point, away from Γ, VASP relaxed 105 defect structures with PBEsol, and then, with r²SCAN+rVV10, the best at each charge that the defect held. A relaxation stops, often at its first step in the second functional, once it is predicted to gain under 4 meV more in the first or 8 meV in the second (16 after its first step), and that gain is counted. One that runs out of steps may have up to 50 meV left. The size correction (after Kumagai and Oba) uses a static permittivity of 13.2. Of the structures in PBEsol, 40 began from random places, at charges of +3, +2, +1 and 0. Where PBEsol left other forms near the best there, the lowest few were relaxed in r²SCAN+rVV10 too. Last, seven in PBEsol began from the best structure of a nearby charge. That stage found no clearly lower state that is counted.", "Only its likeliest places and some random ones were calculated, so a lower one may have been missed.", "A guest that takes a host atom's site, and leaves that atom between the others, can count as this defect too, but the search often misses such forms. The values aren't compared with those of the two as separate defects, which may cost less.", "Only the nearest neighbours are listed, so longer bonds may be left out.", "Every value leaves out spin–orbit coupling, which in r²SCAN+rVV10 narrows the host's gap by 0.05 eV (6%).", "The host was relaxed with its symmetry kept. On a coarser k-mesh that both codes took, VASP's gap with the supercell's PAW files differs from our DFT code's in HSE06 by −0.004 eV (−0.3%), and in DD-RSH-CAM by −0.033 eV (−2.8%).", "DD-RSH-CAM's share of exact exchange comes from the electronic permittivity in r²SCAN, and wasn't made self-consistent. Fitted to the screening in the random-phase approximation on r²SCAN's bands, its inverse range is 1.20 Å⁻¹.", "The search can still miss a lower structure. In 91 settled defects of a random sample, twelve further random starting structures at each charge that they held lowered the least energy at some Fermi level by over 0.1 eV in 11, in r²SCAN's first supercell. The median of those falls was 0.4 eV (17% of the gap), and the largest 1.9 eV. Counting unstable charges too, 27 of 424 states fell by over 0.1 eV. This record's values include no such further random structures.", "To scale any error here, 0.1 eV is 8.7% of this crystal's gap in HSE06. The tests and other runs of ours that the methods' notes cite mostly used earlier builds of the programs."], "on r²SCAN+rVV10": ["At a charge of −4, HSE06's search found another spin lower, by up to 0.66 eV. That may not have been run or counted in r²SCAN, so its energy there may be too high, and a level wrong or missing.", "Aligned by the mean electrostatic potential, HSE06's valence-band top lies 0.21 eV below r²SCAN+rVV10's, and its conduction-band bottom 0.12 eV above r²SCAN+rVV10's, whose gap is 0.81 eV with the supercell's settings. Unless it is said below, a deep level stays put while those edges move, so its depth changes by that edge's shift.", "With r²SCAN+rVV10, VASP also relaxed the states that are stable or nearly so in a larger supercell, of 96 atoms whose images lie 14.5 Å apart, and corrected them likewise. That changed their energies by −0.19 eV at +3, −0.04 eV at +2, +0.01 eV at +1 and −0.04 eV at 0. In that cell they and the perfect crystal were last relaxed with four k-points in place of one, which by itself changed their energies by up to 0.03 eV. The results include those changes, while the structures and the relaxation that follows a capture are the first cell's. Any other charge takes the change of the nearest one that was repeated. Counting from the valence-band top, the first cell alone gave (+2/+1) at 0.47 eV; (+1/0) not settled.", "The level (+1/0) isn't given: a further electron may well be held like the one before it, but this method can't show how deeply. It isn't known whether the defect can turn negative.", "At a charge of +2, with four unpaired electrons and 89% of the atoms' spin on one Fe, it has 3 P at 2.42 to 2.48 Å and 1 As at 2.64 Å. At a charge of +1, with three unpaired electrons and 94% of the atoms' spin on one Fe, it has 3 P at 2.44 to 2.46 Å, 1 As at 2.70 Å and 2 In at 2.92 Å.", "These energies put the crystal 4 meV per atom above its competing phases of other formulas, which is within the functional's error, so it is taken as level with them, which narrows the chemical potentials' range or fixes them. From its element at 0 K, whatever else that would form, it costs 0.25 eV less.", "At a charge of +2 the defect can capture an electron from the conduction-band bottom, which frees 0.64 eV. The atoms then move, by 1.8 amu^½ Å in mass-weighted distance, and give 0.24 eV to phonons. Of that relaxation, 0.03 eV is the correction for the cell's size, mostly for the ions' polarisation beyond it. The motion and its forces are only those within the cell. By the forces that set off that motion, the phonons' mean energy is 15 meV. Any error in HSE06's gap passes into these energies. This isn't the light of a transition within Fe's own d or f shells, which wasn't calculated. In our tests of an earlier version of this method in GaN, emission peaks were 0.15 to 0.9 eV too low, or 4 to 26% of its gap. In r²SCAN+rVV10 a larger supercell with four k-points makes the relaxation energy 38% lower. If the defect's level is nearly degenerate, those four can hide a real Jahn–Teller distortion, and that cell's value may itself be too low. Neither cell's value is known to be right. This capture's own is the first cell's, so it and the distance, Huang–Rhys factor, barrier and emission that go with it can't be trusted. The zero-phonon line doesn't depend on it.", "At a charge of −4 at least one starting structure didn't settle, or moved atoms too far out for this cell, and is left out. Where Fe has a partly filled d or f shell, its levels are less sure, since r²SCAN misplaces such a shell.", "These further numbers aren't settled. By r²SCAN+rVV10's own states, at +4, +3, +2, +1, 0, −1, −2, −3 and −4, (+1/0) lies 0.18 eV inside the conduction band.", "These numbers aren't settled, and are only for information. With the Fermi level at the valence-band top, the formation energy came out at 2.62 eV or less at a charge of 0 and 12.92 eV at −4. A bound isn't a run's energy, but that of the next charge with a weakly bound carrier added.", "With the Fermi level at the valence-band top, the formation energy is 3.41 eV at a charge of +4, 4.80 eV at −1, 6.89 eV at −2 and 9.48 eV at −3. By these runs those charges are never stable, and in a larger cell the defect may not keep them.", "The chemical potentials rest on energies at 0 K in r²SCAN+rVV10, by our DFT code, of the elements, the host and any competing phases, each relaxed within its symmetry and searched for lower magnetic states in small cells. Those phases were picked from lists of known and predicted crystals by earlier calculations and learned potentials' estimates, so one may have been missed. Unmeasured cells that seem to be only the host with a little of the guest weren't counted."], "on HSE06": ["Our DFT code then relaxed the perfect cell and nine of the defect's structures in HSE06, on the same lattice but without dispersion forces. The perfect cell's atoms hardly moved. The valence-band top and the gap of 1.15 eV are HSE06's by our DFT code for the crystal's own cell, whose atoms were relaxed likewise, but on a k-mesh and with its symmetry kept. That hardly changed the gap.", "At each structure's end our DFT code searched for a lower electronic state, with the net spin free. The atoms were held in that search, so it can miss a state that is lower only once they have moved. At a charge of +4 it found a state 1.39 eV lower, with a net moment of 4.0 μB, which isn't counted, since a carrier is in a band or a wide orbital there, which gains too much by exchange with itself in so small a cell. At a charge of −4 the state that counts is that search's, with two unpaired electrons, and lies 0.66 eV below the state with no net spin from which the search began, which is part of its gain on relaxing.", "With r²SCAN+rVV10, VASP also relaxed the states that are stable or nearly so in a larger supercell, of 96 atoms whose images lie 14.5 Å apart, and corrected them likewise. That changed their energies by −0.19 eV at +3, −0.04 eV at +2, +0.01 eV at +1 and −0.04 eV at 0. In that cell they and the perfect crystal were last relaxed with four k-points in place of one, which by itself changed their energies by up to 0.03 eV. HSE06 wasn't run in that cell, and its energies at those charges are given the same changes. Any other charge takes the change of the nearest one that was repeated.", "As the Fermi level rises through the gap, the defect's charge goes from +2 to +1, then 0. (+2/+1) lies 0.64 eV above the valence-band top and 0.50 eV below the conduction-band bottom. (+1/0) isn't settled: at a charge of 0, a further electron may well be held like the one before it, but this method can't show by how much. It isn't known whether the defect can turn negative.", "Counting from the valence-band top, the study from r²SCAN+rVV10's energies, in the same gap, has (+2/+1) at 0.51 eV; (+1/0) not settled.", "At a charge of +2, with four unpaired electrons and 85% of the atoms' spin on one Fe, it has 3 P at 2.44 to 2.51 Å and 1 As at 2.66 Å. At a charge of +1, with three unpaired electrons and 93% of the atoms' spin on one Fe, it has 3 P at 2.46 to 2.50 Å, 1 As at 2.72 Å and 3 In at 2.90 to 2.98 Å.", "The defect's own relaxation in HSE06 gained 0.06 eV at +4, 0.01 eV at +3, 0.02 eV at +2, 0.02 eV at +1, 0.02 eV at 0, 0.02 eV at −1, 0.04 eV at −2, 0.08 eV at −3 and 0.72 eV at −4.", "At a charge of +1 the defect can capture a hole from the valence-band top, which frees 0.64 eV. The atoms then move, by 2.0 amu^½ Å in mass-weighted distance, and give 0.20 eV to phonons, so the emission peaks at 0.45 eV. Of that relaxation, 0.07 eV is the correction for the cell's size, mostly for the ions' polarisation beyond it. The motion and its forces are only those within the cell. By the forces that set off that motion, the phonons' mean energy is 24 meV, and so the Huang–Rhys factor is 8.0. That makes the band 0.16 eV wide at half its height in the cold, and 0.25 eV at 300 K. The two states' parabolas cross 0.25 eV up, which is the classical barrier to capture without light. Any error in HSE06's gap passes into these energies. Stiff modes rule the phonons' mean energy, so the Huang–Rhys factor is a lower bound. This isn't the light of a transition within Fe's own d or f shells, which wasn't calculated. This hybrid's light, as it's calculated here, wasn't checked against measurement.", "At a charge of −4 at least one starting structure didn't settle, or moved atoms too far out for this cell, and is left out. Where Fe has a partly filled d or f shell, its levels are less sure, since its starting structures and spins come from semilocal functionals, and a hybrid too can misplace such a shell.", "These further numbers aren't settled. By HSE06's own states, at +4, +3, +2, +1, 0, −1, −2, −3 and −4, (+1/0) lies 0.70 eV inside the conduction band."], "on DD-RSH-CAM": ["Our DFT code then relaxed the perfect cell and nine of the defect's structures in DD-RSH-CAM, on the same lattice but without dispersion forces. The perfect cell's atoms hardly moved. The valence-band top and the gap of 1.18 eV are DD-RSH-CAM's by our DFT code for the crystal's own cell, whose atoms were relaxed likewise, but on a k-mesh and with its symmetry kept. That hardly changed the gap. DD-RSH-CAM's share of exact exchange falls from 100% at short range to 10% at long range, which is the inverse of the crystal's electronic permittivity, and is half way between at 0.4 Å.", "At each structure's end our DFT code searched for a lower electronic state, with the net spin free. The atoms were held in that search, so it can miss a state that is lower only once they have moved. At a charge of −4 the state that counts is that search's, with four unpaired electrons, and lies 3.36 eV below the state with no net spin from which the search began, which is part of its gain on relaxing.", "With r²SCAN+rVV10, VASP also relaxed the states that are stable or nearly so in a larger supercell, of 96 atoms whose images lie 14.5 Å apart, and corrected them likewise. That changed their energies by −0.19 eV at +3, −0.04 eV at +2, +0.01 eV at +1 and −0.04 eV at 0. In that cell they and the perfect crystal were last relaxed with four k-points in place of one, which by itself changed their energies by up to 0.03 eV. DD-RSH-CAM wasn't run in that cell, and its energies at those charges are given the same changes. Any other charge takes the change of the nearest one that was repeated.", "As the Fermi level rises through the gap, the defect's charge seems to go from +2 to +1, then 0. (+2/+1) isn't settled: at a charge of +1, a further electron may well be held like the one before it, but this method can't show by how much. (+1/0) isn't settled: at a charge of +1, a further electron may well be held like the one before it, but this method can't show by how much. It isn't known whether the defect can turn negative.", "Counting from the valence-band top, the study from r²SCAN+rVV10's energies, in HSE06's gap of 1.1 eV, has (+2/+1) at 0.51 eV; (+1/0) not settled. That puts (+2/+1) 0.64 eV below HSE06's conduction-band bottom.", "At a charge of +2, with four unpaired electrons and 91% of the atoms' spin on one Fe, it has 3 P at 2.47 to 2.53 Å and 1 As at 2.67 Å.", "In DD-RSH-CAM some of the charge is in a band at a charge of +4, so that state is left out.", "The defect's own relaxation in DD-RSH-CAM gained 0.02 eV at +3, 0.07 eV at +2, 0.04 eV at +1, 0.15 eV at 0, 0.06 eV at −1, 0.26 eV at −2, 0.41 eV at −3 and 3.65 eV at −4.", "At a charge of −4 at least one starting structure didn't settle, or moved atoms too far out for this cell, and is left out. Where Fe has a partly filled d or f shell, its levels are less sure, since its starting structures and spins come from semilocal functionals, and a hybrid too can misplace such a shell.", "These further numbers aren't settled. By DD-RSH-CAM's own states, at +4, +3, +2, +1, 0, −1, −2, −3 and −4, (+2/+1) lies 0.23 eV inside the conduction band, and (+1/0) lies 0.97 eV inside the conduction band."]}, "run_times": ["HSE06 single point, with a search for lower states, in our DFT code, 2 runs (48 to 49 atoms): 453 to 858 s each on 8 vCPUs (AMD EPYC, Intel Xeon).", "HSE06 relaxation, with a search for lower states, in our DFT code, 11 runs (48 to 49 atoms): 292 to 4,005 s each on 8 vCPUs (AMD EPYC, Intel Xeon).", "HSE06 band edges of the host in our DFT code, 2 runs (8 atoms): 13 to 15 s each on 16 vCPUs (Intel Xeon).", "HSE06 relaxation of the host's own cell in our DFT code (8 atoms): 31 s on 8 vCPUs (Intel Xeon).", "DD-RSH-CAM single point, with a search for lower states, in our DFT code (48 atoms): 607 s on 8 vCPUs (Intel Xeon).", "DD-RSH-CAM relaxation, with a search for lower states, in our DFT code, 11 runs (48 to 49 atoms): 231 to 26,197 s each on 8 vCPUs (AMD EPYC, Intel Xeon).", "DD-RSH-CAM band edges of the host in our DFT code, 2 runs (8 atoms): 23 to 30 s each on 16 vCPUs (Intel Xeon).", "DD-RSH-CAM relaxation of the host's own cell in our DFT code (8 atoms): 18 s on 8 vCPUs (AMD EPYC).", "HSE06 single point of a reference in our DFT code (1 atoms): 43 s on 8 vCPUs (AMD EPYC).", "r²SCAN+rVV10 single point, with a search for lower states, in our DFT code, 3 runs (48 to 49 atoms): 178 to 291 s each on 8 vCPUs (AMD EPYC, Intel Xeon).", "r²SCAN+rVV10 single point of a reference in our DFT code (1 atoms): 4 s on 8 vCPUs (AMD EPYC)."]}